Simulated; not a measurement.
{"formula": "C20H18Br2O4", "space_group": "P-1", "property": "refractive index and optical absorption", "method": {"name": "r²SCAN+rVV10 by independent particles, moved to HSE06's gap, without excitons, local fields, phonons or spin–orbit coupling", "program": "dft", "known_error": "In our tests on three crystals of molecules or rare-gas atoms the refractive index was 6 to 9% too high, partly because their relaxed cells are denser than the measured ones."}, "notes": ["Local fields, which are strong in a molecule or a molecular ion, would lower the index most along its bonds, and can halve the birefringence, though they hardly changed a carbonate's.", "The onsets rest on HSE06's gap, which is too narrow in such crystals, and leave out excitons, which lower a real edge and so take back much of that error, or reverse it. In our two tests, that gap lay 0.3 and 0.4 eV above the measured edge of absorption.", "Coordinates of k are in the reciprocal axes of the conventional cell.", "The remaining notes are on the crystal's structure and ground state.", "In a crystal of molecules, the gap in r²SCAN+rVV10 was typically 35 to 45% narrower than by G₀W₀ in our tests."], "structure": {"cell": {"a": 5.485, "b": 7.103, "c": 12.241, "alpha": 75.06, "beta": 80.67, "gamma": 81.32}, "sites": [["C", "2i", 0.0031, 0.0083, 0.0539], ["C", "2i", 0.0017, 0.2167, 0.7517], ["C", "2i", 0.1062, 0.812, 0.9072], ["C", "2i", 0.1104, 0.634, 0.328], ["C", "2i", 0.1265, 0.8531, 0.1401], ["C", "2i", 0.1862, 0.8416, 0.5735], ["C", "2i", 0.3549, 0.5541, 0.3023], ["C", "2i", 0.3742, 0.7766, 0.1166], ["C", "2i", 0.4642, 0.3896, 0.3883], ["C", "2i", 0.4876, 0.6277, 0.1961], ["H", "2i", 0.0052, 0.5777, 0.4097], ["H", "2i", 0.0007, 0.8693, 0.6177], ["H", "2i", 0.1934, 0.1597, 0.7302], ["H", "2i", 0.1954, 0.6976, 0.9702], ["H", "2i", 0.1769, 0.7973, 0.4956], ["H", "2i", 0.2275, 0.8414, 0.8265], ["H", "2i", 0.2842, 0.9715, 0.5535], ["H", "2i", 0.3211, 0.4311, 0.8242], ["H", "2i", 0.4791, 0.8334, 0.0347], ["O", "2i", 0.3095, 0.6836, 0.652], ["O", "2i", 0.3619, 0.325, 0.4837], ["Br", "2i", 0.1624, 0.3153, 0.1279]], "relaxed_in": "r²SCAN+rVV10", "starting_structure": "a measured one from the Crystallography Open Database"}, "values": {"refractive_index_at_long_wavelengths": 1.81, "electronic_permittivity": 3.26, "refractive_index_at_589_nm": 1.87, "refractive_index_at_589_nm_by_polarisation": {"at 23° from b": 1.72, "at 41° from a": 1.84, "at 38° from c": 2.03}, "birefringence_at_long_wavelengths": 0.259, "birefringence_at_589_nm": 0.318, "abbe_number": 16, "onset_of_direct_absorption_at_1_per_μm_eV": 3.79, "onset_above_band_gap_eV": 0.13, "onset_of_direct_absorption_at_10_per_μm_eV": 3.84, "direct_absorption_at_589_nm_per_μm": 0, "efficiency_of_an_ideal_solar_cell_0.5_μm_thick_by_direct_absorption_percent": 0.3}, "ground_state": {"method": "r²SCAN+rVV10", "program": "dft", "energy_above_hull_meV_per_atom": 208, "magnetic_order": "none"}, "notes_on_the_results": {"notes": ["Every transition is moved up by 0.71 eV, which makes the least direct gap 3.79 eV, as in HSE06. The band gap in HSE06 is 3.66 eV, and without phonons nothing is absorbed between the two.", "The transition across r²SCAN+rVV10's least direct gap, at the zone-boundary point k = (0, 0, 0.5), is allowed: its Kane energy 2|p|²/m is 1.89 eV, as a mean over polarisations.", "Some polarisation reaches 1 per μm at 3.79 eV, and at 4.46 eV all of them do, a spread of 0.68 eV. The first polarisation lies at 31° from c and the last at 39° from b, 54° apart.", "Up to 11 eV, the mean ε₂, smoothed by 0.1 eV, has peaks of 3.1 at 4.1 eV, 3.2 at 5.1 eV, 2.7 at 5.8 eV and 1.9 at 9.2 eV.", "The remaining notes are on the crystal's structure and ground state.", "Its volume ends 5% smaller than in the measured structure from which it began. The calculation leaves out thermal and zero-point expansion."]}, "run_times": {"this_property": ["HSE06 single point with band energies (44 atoms, 24 k-points, bands at 5 k-points): 37 s on 32 vCPUs (Intel Xeon).", "r²SCAN+rVV10 single point with independent-particle optics (44 atoms, 40 k-points, 20-point k-mesh for the optics, 177 bands, k·p interpolation between the k-points): 45 s on 16 vCPUs (Intel Xeon).", "r²SCAN+rVV10 single point with independent-particle optics (44 atoms, 40 k-points, 1 k-point for the optics, 63 empty bands): 36 s on 16 vCPUs (Intel Xeon).", "Together these used 41 vCPU-minutes."]}}